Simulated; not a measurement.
{"formula": "KAuBrCl2", "space_group": "C2/m", "property": "relaxed structure and formation energy", "method": {"name": "r²SCAN+rVV10", "program": "dft"}, "notes": ["A learned potential took the relaxation's first steps, and DFT finished it. No distortion of lower symmetry was looked for, except any that an order of spins or orbitals brings, so the crystal may be unstable against one.", "The values with spin–orbit coupling rest on a further run, with no atom moved. All the others leave it out.", "The hull is built from a list of measured and predicted phases of these elements, in the same method. Most of those were relaxed by a learned potential and then loosely by DFT, which in a few left the potential's cell as it was.", "In our tests the cohesive energies of 22 transition metals missed by 0.4 eV per atom on average, and a compound carries its elements' errors in proportion.", "A label such as Au1 counts that element's sites, in the structure's order.", "The formation energy is relative to bcc K, fcc Au, solid Br₂ and Cl₂ molecules.", "Our list of phases has no other structure of this formula, so none was compared.", "With spin–orbit coupling a gap in r²SCAN+rVV10 is usually too narrow, so it needn't be nearer the real one than the gap without."], "caution": "Some of these results are doubtful; see the notes after them.", "values": {"formation_energy_eV_per_atom": -1.121, "energy_above_hull_meV_per_atom": 17, "cohesive_energy_eV_per_atom": 2.89, "band_gap_eV": 0.95, "gap_is_direct": false, "least_direct_gap_eV": 1.02, "density_g_per_cm3": 4.47, "volume_Å3_per_atom": 28.73, "magnetic_order": "none", "formation_energy_with_spin_orbit_eV_per_atom": -1.119, "band_gap_with_spin_orbit_eV": 0.79, "least_direct_gap_with_spin_orbit_eV": 0.89, "dimensions_of_bonding": 3, "is_polar": false, "nearest_neighbours_Å": {"Au–Cl": 2.32, "Au–Br": 2.42, "K–Br": 3.28}, "neighbours": {"K": "3 Br (1 at 3.28 and 2 at 3.59 Å) and 6 Cl (2 at 3.29, 2 at 3.30 and 2 at 3.39 Å)", "Au1": "2 Br at 2.42 Å (180° apart) and 4 Cl at 3.17 Å", "Au2": "4 Cl at 2.32 Å and 2 Br at 3.29 Å [AuCl₄ square]", "Br": "2 Au at 2.42 and 3.29 Å and 3 K (1 at 3.28 and 2 at 3.59 Å)", "Cl": "2 Au at 2.32 and 3.17 Å and 3 K (1 at 3.29, 1 at 3.30 and 1 at 3.39 Å)"}, "lowest_mixture_of_other_formulas": [{"formula": "KAuCl4", "space_group": "P2_1/c", "share_of_atoms": 0.5, "formation_energy_eV_per_atom": -1.166, "structure_is_from": "the Materials Project"}, {"formula": "KAuBr4", "space_group": "P2_1/c", "share_of_atoms": 0.3, "formation_energy_eV_per_atom": -0.835, "structure_is_from": "the Materials Project"}, {"formula": "KCl", "space_group": "Fm-3m", "share_of_atoms": 0.133, "formation_energy_eV_per_atom": -2.288, "structure_is_from": "the Materials Project"}, {"formula": "Au", "share_of_atoms": 0.067}], "energy_above_that_mixture_meV_per_atom": 17}, "structure": {"cell": {"a": 11.368, "b": 6.78, "c": 8.205, "beta": 114.69}, "sites": [["K", "4i", 0.2128, 0, 0.7153], ["Au", "2a", 0, 0, 0], ["Au", "2d", 0, 0.5, 0.5], ["Br", "4i", 0.2339, 0, 0.1261], ["Cl", "8j", 0.0583, 0.2584, 0.3468]], "relaxed_in": "r²SCAN+rVV10", "before_relaxation": {"source": "a calculated one, made by putting other elements into a structure from the Materials Project or the Crystallography Open Database and relaxing it with the learned potential PET-OMat", "space_group": "C2/m", "cell": {"a": 11.858, "b": 6.999, "c": 8.747, "beta": 113.3}, "sites": [["K", "4i", 0.2111, 0, 0.7216], ["Au", "2a", 0, 0, 0], ["Au", "2d", 0, 0.5, 0.5], ["Br", "4i", 0.2224, 0, 0.1166], ["Cl", "8j", 0.0635, 0.2649, 0.3639]]}}, "notes_on_the_results": {"notes": ["Through its 2 Br and 4 Cl, each Au shares corners with 6 Au (Au–Cl/Br–Au 145 to 151°). That count leaves out K.", "No moments survive from a start with parallel spins.", "The band gap is indirect, from the zone-boundary point k = (1, 0, 0) to the zone-boundary point k = (0.5, 0.5, 0). The least direct gap lies at a point near k = (0, 0.5, 0). Here k is in the reciprocal axes of the conventional cell.", "In our tests on compounds of Rh, Ir, Pd, Pt or Au with oxygen or a halogen, so narrow a gap in r²SCAN+rVV10 was typically 45 to 65% narrower than HSE06's, which may itself be too wide."], "on_the_method": {"known_error": "On compounds with a large volume per atom in our tests, it missed measured formation enthalpies by 0.06 eV per atom and volumes by 1.7% on average. Its competing phases and elements may have used any of our builds. Put on one zero, their energies agreed within 0.13 meV per atom in nine of ten, but about one magnetic run in fifty ended in another state."}}, "run_times": {"relaxation_and_ground_state": ["The learned potential PET-MAD, first guess at the structure, which DFT may not use (10 atoms): 15 s on 4 vCPUs (Intel Xeon).", "r²SCAN+rVV10 single point, 2 runs (10 atoms): 15 s (24 k-points) and 27 s (30 k-points, spin-polarised) on 4 vCPUs (Intel Xeon).", "r²SCAN+rVV10 single point (10 atoms, 144 k-points): 8 s on 16 vCPUs (Intel Xeon).", "r²SCAN+rVV10 relaxation (10 atoms, 75 k-points, 7 steps): 11 s on 16 vCPUs (Intel Xeon).", "r²SCAN+rVV10 single point with band energies, 2 runs (10 atoms, 36 k-points): 8 s (bands at 51 k-points) and 10 s (bands at 80 k-points) on 16 vCPUs (Intel Xeon).", "r²SCAN+rVV10 single point with band energies (10 atoms, 36 k-points, bands at 15 k-points): 18 s on 4 vCPUs (Intel Xeon).", "r²SCAN+rVV10+SOC single point with band energies, 2 runs (10 atoms, 24 k-points): 11 s (with a search for the band edges over many further k-points) and 16 s (bands at 12 k-points) on 16 vCPUs (Intel Xeon).", "Together these used 22 vCPU-minutes."]}}